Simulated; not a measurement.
{"formula": "Cs2Pb(SO4)2", "space_group": "R-3m", "property": "Bader charges", "method": {"name": "r²SCAN, with Bader's analysis of the density", "program": "our DFT code", "known_error": "In our tests on over 100 crystals, our DFT code's and VASP's mean charges of an element differed by 0.01 e in the median, and by about 0.3 e at most, in perchlorates, where our DFT code's match a calculation with all the electrons."}, "notes": ["A Bader charge is not an oxidation state: in a salt it's usually smaller, and in an alloy it also counts how the atoms share the space.", "Our own script averages the atoms' charges, and gives any maximum of the density on a bond between two like atoms of a non-metal or metalloid to those atoms.", "The values leave out spin–orbit coupling.", "The remaining notes are on the crystal's structure and ground state.", "The gap in r²SCAN is typically 20 to 30% too narrow, by our tests.", "With spin–orbit coupling a gap in r²SCAN is usually too narrow, so it needn't be nearer the real one than the gap without."], "values": {"mean_charges_e": {"Cs": 0.9, "Pb": 1.59, "S": 4.04, "O": -1.43}, "mean_basin_volumes_Å3": {"Cs": 31.4, "Pb": 21.9, "S": 3.5, "O": 15.8}}, "structure": {"cell": {"a": 5.715, "c": 23.186}, "sites": [["Cs", "6c", 0, 0, 0.203], ["Pb", "3a", 0, 0, 0], ["S", "6c", 0, 0, 0.3916], ["O", "6c", 0, 0, 0.3284], ["O", "18h", 0.1417, 0.8583, 0.5861]], "relaxed_in": "r²SCAN", "starting_structure": "a calculated one, made by putting other elements into a structure from the Materials Project or the Crystallography Open Database and relaxing it with the learned potential PET-OMat"}, "ground_state": {"method": "r²SCAN", "program": "our DFT code", "energy_above_hull_meV_per_atom": 11, "magnetic_order": "none"}, "run_times": {"this_property": ["Our DFT code, r²SCAN single point with Bader charges (13 atoms, 196 k-points): 15 s on 4 vCPUs (AMD EPYC)."]}}